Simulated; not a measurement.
{"formula": "C2H9NO6P2", "space_group": "P-1", "property": "electric field gradients and quadrupole couplings", "method": {"name": "r²SCAN+rVV10", "program": "dft", "known_error": "In our tests on 74 crystals, 83 quadrupole couplings of various elements lay typically 10% from the measured ones, and within 25% four times in five, though small ones can be far off."}, "notes": ["The gradients are for atoms at rest. Vzz is the tensor's principal value of largest size. A coupling is the size of eQVzz/h, for the isotope's tabulated quadrupole moment Q (Stone, IAEA, INDC(NDS)-0833, 2021). A site's number counts its element's sites in the structure's order.", "Our tests had no ²H, and no ¹⁴N in a molecule. Where water or a CH₃, NH₃ or NH₄ group turns, a measured coupling is an average, and can be far smaller.", "The remaining notes are on the crystal's structure and ground state.", "The gap in r²SCAN+rVV10 is typically 20 to 30% too narrow, by our tests."], "caution": "Some of these results are doubtful; see the notes after them.", "values": {"sites": {"C1": {"Vzz_1e21_V_per_m2": 1.7, "asymmetry": 0.25}, "C2": {"Vzz_1e21_V_per_m2": 3.75, "asymmetry": 0.12}, "H1": {"Vzz_1e21_V_per_m2": 0.52, "asymmetry": 0.55, "isotope": "2H", "quadrupole_coupling_size_MHz": 0.036, "highest_NQR_line_MHz": 0.032}, "H2": {"Vzz_1e21_V_per_m2": 0.58, "asymmetry": 0.63, "isotope": "2H", "quadrupole_coupling_size_MHz": 0.04, "highest_NQR_line_MHz": 0.037}, "H3": {"Vzz_1e21_V_per_m2": 3.09, "asymmetry": 0.03, "isotope": "2H", "quadrupole_coupling_size_MHz": 0.214, "highest_NQR_line_MHz": 0.162}, "H4": {"Vzz_1e21_V_per_m2": 2.77, "asymmetry": 0.05, "isotope": "2H", "quadrupole_coupling_size_MHz": 0.191, "highest_NQR_line_MHz": 0.146}, "H5": {"Vzz_1e21_V_per_m2": 2.74, "asymmetry": 0.05, "isotope": "2H", "quadrupole_coupling_size_MHz": 0.189, "highest_NQR_line_MHz": 0.144}, "H6": {"Vzz_1e21_V_per_m2": 2.96, "asymmetry": 0.06, "isotope": "2H", "quadrupole_coupling_size_MHz": 0.205, "highest_NQR_line_MHz": 0.157}, "H7": {"Vzz_1e21_V_per_m2": 2.37, "asymmetry": 0.06, "isotope": "2H", "quadrupole_coupling_size_MHz": 0.164, "highest_NQR_line_MHz": 0.125}, "H8": {"Vzz_1e21_V_per_m2": 2.77, "asymmetry": 0.05, "isotope": "2H", "quadrupole_coupling_size_MHz": 0.191, "highest_NQR_line_MHz": 0.146}, "H9": {"Vzz_1e21_V_per_m2": 1.94, "asymmetry": 0.14, "isotope": "2H", "quadrupole_coupling_size_MHz": 0.134, "highest_NQR_line_MHz": 0.106}, "H10": {"Vzz_1e21_V_per_m2": 1.18, "asymmetry": 0.08, "isotope": "2H", "quadrupole_coupling_size_MHz": 0.081, "highest_NQR_line_MHz": 0.063}, "P1": {"Vzz_1e21_V_per_m2": 0.64, "asymmetry": 0.81}, "P2": {"Vzz_1e21_V_per_m2": 2.97, "asymmetry": 0.8}, "O1": {"Vzz_1e21_V_per_m2": 8.55, "asymmetry": 0.49, "isotope": "17O", "quadrupole_coupling_size_MHz": 5.3, "highest_NQR_line_MHz": 1.52}, "O2": {"Vzz_1e21_V_per_m2": 8.57, "asymmetry": 0.65, "isotope": "17O", "quadrupole_coupling_size_MHz": 5.3, "highest_NQR_line_MHz": 1.49}, "O3": {"Vzz_1e21_V_per_m2": 10.4, "asymmetry": 0.66, "isotope": "17O", "quadrupole_coupling_size_MHz": 6.47, "highest_NQR_line_MHz": 1.81}, "O4": {"Vzz_1e21_V_per_m2": 7.86, "asymmetry": 0.31, "isotope": "17O", "quadrupole_coupling_size_MHz": 4.87, "highest_NQR_line_MHz": 1.43}, "O5": {"Vzz_1e21_V_per_m2": 10.6, "asymmetry": 0.46, "isotope": "17O", "quadrupole_coupling_size_MHz": 6.56, "highest_NQR_line_MHz": 1.89}, "O6": {"Vzz_1e21_V_per_m2": 8.09, "asymmetry": 0.49, "isotope": "17O", "quadrupole_coupling_size_MHz": 5.01, "highest_NQR_line_MHz": 1.44}, "N": {"Vzz_1e21_V_per_m2": 2.59, "asymmetry": 0.39, "Vzz_axis": "towards a neighbouring C", "isotope": "14N", "quadrupole_coupling_size_MHz": 1.28, "highest_NQR_line_MHz": 1.09}}}, "structure": {"cell": {"a": 5.51, "b": 5.865, "c": 11.196, "alpha": 83.16, "beta": 82.23, "gamma": 76.93}, "sites": [["C", "2i", 0.1104, 0.8265, 0.6396], ["C", "2i", 0.2004, 0.6448, 0.7425], ["H", "1a", 0, 0, 0], ["H", "1e", 0.5, 0.5, 0], ["H", "2i", 0.0352, 0.3953, 0.8621], ["H", "2i", 0.0524, 0.0443, 0.3267], ["H", "2i", 0.0585, 0.7421, 0.5678], ["H", "2i", 0.0633, 0.5517, 0.2752], ["H", "2i", 0.1695, 0.3561, 0.1774], ["H", "2i", 0.2585, 0.9181, 0.6023], ["H", "2i", 0.338, 0.3536, 0.5138], ["H", "2i", 0.4543, 0.9288, 0.1956], ["P", "2i", 0.2852, 0.7785, 0.8684], ["P", "2i", 0.4631, 0.4199, 0.6812], ["O", "2i", 0.075, 0.9924, 0.8942], ["O", "2i", 0.2933, 0.5894, 0.9749], ["O", "2i", 0.3391, 0.2846, 0.6029], ["O", "2i", 0.3368, 0.4668, 0.3889], ["O", "2i", 0.4427, 0.7457, 0.2108], ["O", "2i", 0.4624, 0.1579, 0.1742], ["N", "2i", 0.0091, 0.4772, 0.2073]], "relaxed_in": "r²SCAN+rVV10", "starting_structure": "a measured one from the Crystallography Open Database"}, "ground_state": {"method": "r²SCAN+rVV10", "program": "dft", "energy_above_hull_meV_per_atom": 76, "magnetic_order": "none"}, "notes_on_the_results": {"notes": ["By Löwdin's projections, N's p orbital along the axis of Vzz holds 1.25 electrons, and the two across it 1.41 each on average. These counts move charge from anions to cations, so they compare only between sites with like neighbours, and to about 0.03 electron. In our tests an imbalance of under 0.2 electron followed the gradient poorly.", "Where the asymmetry is near 1, Vzz's sign and axis say little."]}, "run_times": {"this_property": ["r²SCAN+rVV10 single point with electric field gradients (40 atoms, 140 k-points): 17 s on 16 vCPUs (AMD EPYC).", "r²SCAN+rVV10 single point (40 atoms, 140 k-points): 26 s on 16 vCPUs (AMD EPYC).", "Together these used 11 vCPU-minutes."]}}